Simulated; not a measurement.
{"formula": "Li2CaGeO4", "space_group": "I-42m", "property": "point defect", "of": {"defect": "Ca vacancy"}, "method": {"name": "HSE06 supercell at one k-point, with the atoms held where r²SCAN left them after a search in PBEsol, and corrected for its size", "program": "VASP 6.6.1, with our DFT code for the band gap and the permittivities, and pydefect 0.10.1 for the correction", "known_error": "This sort of defect wasn't checked systematically, but donors' levels deeper than 0.1 eV were 0.3 eV from measured ones on average, and anion vacancies' 0.5 eV; it binds localised holes less deeply than our study in r²SCAN, by up to 2 eV in the widest gaps."}, "notes": ["Charges from +2 to −2 were calculated, in a supercell of 64 atoms whose images lie 9.8 Å apart. There, at one mean-value k-point, away from Γ, VASP relaxed 30 defect structures with PBEsol, and then, with r²SCAN, the best at each charge that the defect held. A relaxation stops, often at its first step in the second functional, once it is predicted to gain under 4 meV more in the first or 8 meV in the second, and that gain is counted. One that runs out of steps may have up to 50 meV left. The size correction (after Kumagai and Oba) uses a static permittivity of 8.2 to 12.1 by axis.", "At a charge of 0 or above, the vacancy's holes can bond the anions around it in many ways. So further starting structures brought those anions together, or moved one towards the empty site. The most promising new structures, if any, were also relaxed in r²SCAN, and count where it finds them clearly lower. A still lower one isn't ruled out.", "Only the nearest neighbours are listed, so longer bonds may be left out.", "The remaining notes are on the crystal's structure and ground state.", "The gap in r²SCAN is typically 20 to 30% too narrow, by our tests."], "caution": "Some of these results are doubtful; see the notes after them.", "values": {"host_band_gap_eV": 6.17, "stable_charges": [2, -1, -2], "transition_levels": [{"charges": "+2/-1", "above_valence_band_eV": 0.96, "below_conduction_band_eV": 5.22}, {"charges": "-1/-2", "above_valence_band_eV": 1.14, "below_conduction_band_eV": 5.03}]}, "structure": {"cell": {"a": 5.124, "c": 6.583}, "sites": [["Li", "4d", 0, 0.5, 0.25], ["Ca", "2a", 0, 0, 0], ["Ge", "2b", 0, 0, 0.5], ["O", "8i", 0.2019, 0.2019, 0.3508]], "relaxed_in": "r²SCAN", "starting_structure": "a measured one from the Crystallography Open Database"}, "ground_state": {"method": "r²SCAN", "program": "our DFT code", "energy_above_hull_meV_per_atom": 0, "magnetic_order": "none"}, "notes_on_the_results": {"notes": ["VASP then ran HSE06 on five of the defect's structures and on the perfect cell, with the atoms held. Those are the states that were stable in r²SCAN or might become so, and the hybrid hasn't tested any other charge. The valence-band top is the perfect cell's highest level, moved by r²SCAN's step from its k-point to the true top, and the gap of 6.2 eV is HSE06's by our DFT code.", "As the Fermi level rises through the gap, the defect's charge goes from +2 to −1, then −2. (+2/−1) lies 0.96 eV above the valence-band top and 5.22 eV below the conduction-band bottom. It takes more than one electron at once (negative U), and there the charge +1 lies 0.18 eV higher and 0 lies 0.14 eV higher. (−1/−2) lies 1.14 eV above the valence-band top and 5.03 eV below the conduction-band bottom.", "Counting from the valence-band top, the study from r²SCAN's energies, in the same gap, has (+2/−1) unsettled at 0.60 eV; (−1/−2) at 1.88 eV. That study's energy at a charge of −1 isn't plain r²SCAN's, whose self-interaction tends to spread a carrier. The trapped hole's energy is taken from its orbital, as calculated in the same structure without that carrier. Not all of that study's levels are settled.", "At a charge of −2, its 8 nearest O (at first 2.37 to 2.73 Å away) move about 0.2 Å outwards. At a charge of −1, with one unpaired electron and 77% of the atoms' spin on one O, its 8 nearest O (at first 2.37 to 2.73 Å away) move about 0.15 Å outwards. At a charge of +2, one O atom nearby moves 2.5 Å, into the empty site, and then has 2 O at 1.46 to 1.52 Å.", "At a charge of +2, HSE06 leaves a force of 1.4 eV/Å, net of any in the perfect cell, on an atom, so that state might gain up to some tenths of an eV by relaxing. With self-interaction taken out, the study in r²SCAN traps a hole 1.88 eV from the valence-band top, at a charge of −1. Methods can differ by half an eV or more on such a carrier, even on one structure.", "HSE06 often makes so wide a gap too narrow, by a few tenths of an eV or, in the widest, by over 2 eV, so levels may lie further from one edge or both than is given, and one just inside the true gap may be missed."]}, "run_times": {"this_property": ["Our DFT code, r²SCAN single point (8 atoms, 5×5×5 k-mesh): 5 s on 4 vCPUs (AMD EPYC).", "Our DFT code, HSE06 single point with band energies (8 atoms, 75 k-points, bands at 3 k-points): 18 s on 16 vCPUs (AMD EPYC).", "Our DFT code, r²SCAN single point with band energies (8 atoms, 6×6×6 k-mesh, bands at 4 k-points): 7 s on 4 vCPUs (AMD EPYC).", "Our DFT code, r²SCAN DFPT Γ-point phonons, permittivity and Born charges with their ground state (8 atoms, 5×5×5 k-mesh, further k-points of its own for the field's response): 22 s on 4 vCPUs (AMD EPYC).", "pydefect, finite-size charge corrections, 38 runs: 2 to 4 s each on 4 vCPUs, summing to 1.7 min.", "Its runs, timed or not, include those on the perfect crystal, and the semilocal search for the defect's structures."]}}